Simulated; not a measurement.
{"formula": "MgFe2Pd9", "space_group": "P4/mmm", "property": "magnetic ground state among collinear orders", "method": {"name": "r²SCAN", "program": "dft", "known_error": "On metals of V to Ni other than oxides and halides in our tests, it told rightly whether a magnet has a net moment or is an antiferromagnet in 82 of 96, made strong magnets' net moments 14% too large on average, and gave moments to 13 of 22 that have no magnetic order. Its competing phases and elements may have used any of our builds. Put on one zero, their energies agreed within 0.13 meV per atom in nine of ten, but about one magnetic run in fifty ended in another state."}, "notes": ["The moments are spins alone, and a site's is that within a sphere whose radius is about 0.4 of its atom's shortest bond.", "A label such as Pd1 counts that element's sites, in the structure's order.", "Moments that are too large can reverse the polarisation's sign, as they do in iron.", "r²SCAN puts the magnetic metals Cr, Fe and Co too low in energy beside many of their compounds, so one that has been made can seem unstable, most of all where that element is among its competing phases.", "In our tests r²SCAN made most magnetic metals' net moments too large, a few by over half. A weak moment can be several times too large, and even a large one may not be real."], "caution": "Some of these results are doubtful; see the notes after them.", "values": {"magnetic_order": "ferromagnetic", "kind_of_order_is_decided_in_this_method": true, "net_moment_μB_per_formula_unit": 9.14, "magnetisation_T": 0.61, "site_moments_μB": {"Fe": 3.53, "Pd1": 0.14, "Pd2": 0.35, "Pd3": 0.34, "Pd4": 0.27}, "spin_polarisation_at_fermi_level_percent": -49, "list_of_orders": [{"order": "parallel spins", "energy_meV_per_magnetic_atom": 0}, {"order": "spins opposed in none of the Fe–Fe pairs at 3.89 Å, none at 5.50 Å and all at 7.74 Å", "energy_meV_per_magnetic_atom": 23}, {"order": "spins opposed in 1/5 of the Fe–Fe pairs at 3.89 Å, half at 5.50 Å and none at 7.74 Å", "energy_meV_per_magnetic_atom": 76}, {"order": "spins opposed in 1/5 of the Fe–Fe pairs at 3.89 Å, 3/8 at 5.50 Å and none at 7.74 Å", "energy_meV_per_magnetic_atom": 76}, {"order": "spins opposed in all of the Fe–Fe pairs at 3.89 Å, none at 5.50 Å and none at 7.74 Å", "energy_meV_per_magnetic_atom": 189}]}, "structure": {"cell": {"a": 3.886, "c": 11.634}, "sites": [["Mg", "1a", 0, 0, 0], ["Fe", "2g", 0, 0, 0.3325], ["Pd", "1c", 0.5, 0.5, 0], ["Pd", "2e", 0, 0.5, 0.5], ["Pd", "2h", 0.5, 0.5, 0.3366], ["Pd", "4i", 0, 0.5, 0.1737]], "relaxed_in": "r²SCAN", "starting_structure": "a calculated one from the Alexandria database"}, "ground_state": {"method": "r²SCAN", "program": "dft", "energy_above_hull_meV_per_atom": 6}, "notes_on_the_results": {"notes": ["By their coarse meshes of k-points, the list's energies can be several meV off.", "The polarisation is averaged over about 0.1 eV, and is negative since it favours the minority spin.", "This is the lowest state found from 15 collinear starts. The list's distances and energies, per Fe, are from rougher runs with fewer k-points, on the structure relaxed from parallel spins. With the full k-points, and relaxed only where that promised a gain, the best other state lies 14.9 meV per Fe higher. The list leaves out further states, from +98 up."]}}